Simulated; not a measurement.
{"formula": "CuIrF6", "space_group": "C2/c", "property": "magnetic ground state among collinear orders", "method": {"name": "r²SCAN", "program": "The DFT code, and the DFT code for spin–orbit coupling, in r²SCAN's locally collinear form", "known_error": "On insulators without a U in our tests, it told rightly whether a magnet has a net moment or is an antiferromagnet in 124 of 135, missed measured ordered moments by 0.4 μB on average, and gave an order to 9 of 22 that really have none. Its competing phases and elements may have used any of our builds. Put on one zero, their energies agreed within 0.13 meV per atom in nine of ten, but about one magnetic run in fifty ended in another state."}, "notes": ["The moments are spins alone, and a site's is that within a sphere whose radius is about 0.4 of its atom's shortest bond. That holds only a third to three quarters of a 4d or 5d ion's spin.", "A label such as F1 counts that element's sites, in the structure's order.", "The values with spin–orbit coupling rest on a further run, with no atom moved and the spins started along c. All the others leave it out.", "The magnetic orders were compared without spin–orbit coupling, which is strong on Ir, and can change which is lowest."], "caution": "Some of these results are doubtful; see the notes after them.", "values": {"magnetic_order": "ferromagnetic", "kind_of_order_is_decided_in_this_method": true, "net_moment_μB_per_formula_unit": 2.0, "magnetisation_T": 0.24, "site_moments_μB": {"Cu": 0.74, "Ir": 0.54, "F1": 0.08, "F2": 0.06, "F3": 0.08}, "with_spin_orbit": {"sizes_of_spin_moments_μB": {"Cu": 0.74, "Ir": 0.24}, "net_spin_moment_μB_per_formula_unit": 1.27}, "without_it_on_the_same_k_points": {"sizes_of_spin_moments_μB": {"Cu": 0.75, "Ir": 0.54}, "net_spin_moment_μB_per_formula_unit": 2.0}, "list_of_orders_from_another_structure_or_filling": [{"order": "parallel spins", "energy_meV_per_magnetic_atom": 0}, {"order": "spins opposed in 1/3 of the Cu–Ir pairs at 3.62 Å, 2/3 of the Cu–Cu pairs at 4.85 Å and 2/3 at 5.38 Å (0.3 μB on Ir)", "energy_meV_per_magnetic_atom": 27}, {"order": "spins opposed in 1/3 of the Cu–Ir pairs at 3.62 Å, 1/3 of the Cu–Cu pairs at 4.85 Å and 2/3 at 5.38 Å (0.4 μB on Ir)", "energy_meV_per_magnetic_atom": 39}]}, "structure": {"cell": {"a": 4.867, "b": 8.532, "c": 9.318, "beta": 93.46}, "sites": [["Cu", "4e", 0, 0.3413, 0.25], ["Ir", "4a", 0, 0, 0], ["F", "8f", 0.1587, 0.1597, 0.1249], ["F", "8f", 0.1774, 0.1633, 0.6254], ["F", "8f", 0.1855, 0.4937, 0.1155]], "relaxed_in": "r²SCAN", "starting_structure": "a calculated one from the Alexandria database"}, "ground_state": {"method": "r²SCAN", "program": "The DFT code, and the DFT code for spin–orbit coupling, in r²SCAN's locally collinear form", "energy_above_hull_meV_per_atom": null}, "notes_on_the_results": {"notes": ["By their coarse meshes of k-points, the list's energies can be several meV off.", "The runs in the list of orders had another structure, spin state or filling of the orbitals than the ground state, so their energies don't measure the coupling of its spins.", "The crystal's relaxation began in space group P-31c with 16 atoms in the primitive cell, and didn't keep that symmetry.", "This is the lowest state found from nine collinear starts. The list's distances and energies, per Cu or Ir atom, are from rougher runs with fewer k-points, on the structure to which parallel spins first relaxed. With the two compared states relaxed and with the full k-points, the best other state (spins opposed in half of the Cu–Ir pairs at 3.62 Å, none of Cu–Cu at 4.85 Å and all at 5.38 Å) lies 9.1 meV per Cu or Ir atom higher. The list leaves out further states, from +49 up.", "Parallel spins gain 33 meV per Cu or Ir atom by a distortion that changes the crystal's symmetry, to which an opposed order led, and the comparison allows for that.", "Without a U, the gap in r²SCAN of a compound with moments on an open d shell can be several times too narrow.", "The two runs' gaps are 0.45 eV with the coupling and 0.29 eV without it, and the gap that is given adds that change to the ground state's own. With the coupling, single spins ended up to 56° from their starting order and axis, so its changes include that.", "With spin–orbit coupling, Ir's spin density can point many ways within each atom, and r²SCAN has no unique form for that. The run with it takes the locally collinear form, which follows the spin's direction at each point. The gap and Ir's spin can depend strongly on that choice, and on the code. The projected form, which is the DFT code's default and takes only the spin along one axis, tends to give narrower gaps, and the multicollinear form wider ones. None is known to be the most accurate.", "The integral of the spin density's size, whatever its direction, is 1.93 μB per formula unit with the coupling and 2.08 without it."]}}